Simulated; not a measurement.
{"formula": "Fe12CoGe3", "space_group": "Pm-3m", "property": "plasma frequency and Fermi velocity", "method": {"name": "r²SCAN", "program": "The DFT code and BoltzTraP2 26.3.1", "known_error": "In our tests on 28 metals, its plasma frequencies missed the measured ones by 13% in the median and were mostly too high, most of all in the magnets Fe and FeSn, at 1.7 and 2.6 times the measured."}, "notes": ["BoltzTraP2 interpolated the bands from 1938 irreducible k-points. The sums over the Fermi surface are at 300 K, without spin–orbit coupling. The plasma frequency is Drude's, unscreened. All electrons are taken to have one mean free path λ, which isn't calculated. Correlations that make electrons heavier are left out.", "These are the figures of the magnetic order that is given, and can change much with that order.", "The remaining notes are on the crystal's structure and ground state.", "r²SCAN puts the magnetic metals Cr, Fe and Co too low in energy beside many of their compounds, so one that has been made can seem unstable, most of all where that element is among its competing phases.", "r²SCAN can give a metal moments that are too large, or that the real one lacks, and can choose the wrong order."], "values": {"plasma_frequency_eV": 4.84, "rms_fermi_velocity_1e5_m_per_s": 4.03, "resistivity_times_mean_free_path_1e-16_ohm_m2": 11.5, "spin_polarisation_of_current_percent": 78}, "structure": {"cell": {"a": 5.769}, "sites": [["Fe", "1a", 0, 0, 0], ["Fe", "3d", 0.5, 0, 0], ["Fe", "8g", 0.2476, 0.2476, 0.2476], ["Co", "1b", 0.5, 0.5, 0.5], ["Ge", "3c", 0, 0.5, 0.5]], "relaxed_in": "r²SCAN", "starting_structure": "a calculated one, made by putting other elements into a structure from the Materials Project or the Crystallography Open Database and relaxing it with the learned potential PET-OMat"}, "ground_state": {"method": "r²SCAN", "program": "dft", "energy_above_hull_meV_per_atom": 64, "magnetic_order": "ferromagnetic"}, "notes_on_the_results": {"notes": ["The mean plasma frequency is 4.57 eV for the majority spin and 1.61 eV for the minority spin, which add in squares. In these sums the two spins have 0.18 and 0.49 states per eV and atom, with root-mean-square velocities of 7.40 and 1.56 × 10⁵ m/s. With one relaxation time, the current's spin polarisation is 78%, in favour of the majority spin."]}, "run_times": {"this_property": ["r²SCAN single point with band energies, 24 runs (16 atoms, 500 k-points, spin-polarised): from 17 s (bands at 28 k-points) to 67 s (bands at 277 k-points) on 16 vCPUs (AMD EPYC), summing to 16 min.", "BoltzTraP2, band interpolation and Boltzmann transport, 6 runs (16 atoms, 22 bands): from 15 s (28 irreducible k-points) to 83 s (1,938 irreducible k-points) on 4 vCPUs (Intel Xeon), summing to 2.9 min.", "Together these used 4.4 vCPU-hours."]}}